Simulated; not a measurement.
{"formula": "BaCuFeCmO5", "space_group": "P4mm", "property": "Bader charges", "method": {"name": "r²SCAN+U (U = 3 eV on Cu and 2.5 eV on Fe), with Bader's analysis of the density", "program": "our DFT code", "known_error": "In our tests on over 100 crystals, our DFT code's and VASP's mean charges of an element differed by 0.01 e in the median, and by about 0.3 e at most, in perchlorates, where our DFT code's match a calculation with all the electrons."}, "notes": ["Sites are numbered by element in the order of the structure's list, and are given only where an element's atoms differ by 0.05 e or more.", "A Bader charge is not an oxidation state: in a salt it's usually smaller, and in an alloy it also counts how the atoms share the space.", "Our own script averages the atoms' charges, and gives any maximum of the density on a bond between two like atoms of a non-metal or metalloid to those atoms.", "The values leave out spin–orbit coupling.", "The remaining notes are on the crystal's structure and ground state.", "Nearly all the compounds of Cm from which the hull is built are copies of like elements' compounds, so a missing competing phase is likelier than usual.", "In our tests on ten oxides and oxychlorides of divalent Cu, the gap in r²SCAN with a U missed measured ones by 0.4 eV on average, and was from 1.0 too narrow to 0.4 too wide.", "With spin–orbit coupling a gap in r²SCAN+U is usually too narrow, so it needn't be nearer the real one than the gap without.", "r²SCAN+U can choose the wrong magnetic order, or give one to a crystal that really has none.", "Where Cu is beyond divalent, the gap and the moments can be false: r²SCAN with a U gave both to LaCuO₃, whose films are paramagnetic metals (Wang et al., arXiv:2504.07369, 2025)."], "values": {"mean_charges_e": {"Ba": 1.58, "Cu": 1.1, "Fe": 1.78, "Cm": 2.11, "O": -1.31}, "charges_of_unlike_sites_e": {"O1": -1.32, "O2": -1.28, "O3": -1.35}, "mean_basin_volumes_Å3": {"Ba": 22.2, "Cu": 9.9, "Fe": 8.7, "Cm": 16.0, "O": 12.5}}, "structure": {"cell": {"a": 3.91, "c": 7.81}, "sites": [["Ba", "1a", 0, 0, 0], ["Cu", "1b", 0.5, 0.5, 0.2513], ["Fe", "1b", 0.5, 0.5, 0.7219], ["Cm", "1a", 0, 0, 0.4706], ["O", "1b", 0.5, 0.5, 0.958], ["O", "2c", 0.5, 0, 0.2778], ["O", "2c", 0.5, 0, 0.6599]], "relaxed_in": "r²SCAN+U (U = 3 eV on Cu and 2.5 eV on Fe)", "starting_structure": "a guess, made by putting other elements into another crystal's structure, with its cell estimated from like compounds, by learned potentials and a fit to DFT's volumes"}, "ground_state": {"method": "r²SCAN+U", "program": "our DFT code", "energy_above_hull_meV_per_atom": 0, "magnetic_order": "antiferromagnetic"}, "run_times": {"this_property": ["Our DFT code, r²SCAN+U single point with Bader charges (18 atoms, 200 k-points, spin-polarised): 87 s on 16 vCPUs (Intel Xeon)."]}}